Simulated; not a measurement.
{"formula": "YCu2S3", "space_group": "C2/m", "property": "orbital make-up of the electronic states", "method": {"name": "r²SCAN, with Löwdin's projections of the states", "program": "our DFT code", "known_error": "In our tests on 61 crystals, our DFT code and VASP agreed within 0.05 eV on a centre and 1 point on a share nine times in ten, but another choice of orbitals often changes a share by 10 to 60% of itself, and typically moves a centre by 0.1 eV, or by 0.3 for an early metal's d and 0.7 for a metal's p."}, "notes": ["Our DFT code projects the states on free atoms' orbitals, made orthogonal by Löwdin's method, and our own script averages over energy, so counts and shares are approximate.", "A shell's centre is the mean energy of the middle 80% of its filled states, over all its element's atoms, and its marks are the means around their 10% and 90% points. Its count includes its share of the bonds, so a formally empty shell has one too.", "Energies are from the Fermi level, and states are counted down to −12 eV, or −17 for Y 4d and S 3p. A shell may have gaps between its marks, so its centre is a mean and needn't be a level. Weight in a distant band can pull a mark far out, and the centre too.", "Densities of states are of both spins, and are converged to about 5%, except beside narrow peaks and in dips. Those at the Fermi level are averaged over about 0.1 eV, so beside a steep edge they take in its tail.", "The rest of the states lies in shells that aren't named, such as most elements' outer s, or in no orbital, as between the atoms. Most metals' empty p shells aren't projected on, so their neighbours' counts and shares take in part of that weight.", "The d shell of Y is wide enough to take in part of the neighbours' states, so its weight in the filled states and at the Fermi level can be too high."], "structure": {"cell": {"a": 21.013, "b": 3.973, "c": 5.657, "beta": 104.77}, "sites": [["Y", "4i", 0.1432, 0, 0.3891], ["Cu", "4i", 0.213, 0, 0.9049], ["Cu", "4i", 0.4467, 0, 0.2814], ["S", "4i", 0.1033, 0, 0.8636], ["S", "4i", 0.2702, 0, 0.3051], ["S", "4i", 0.4434, 0, 0.6883]], "relaxed_in": "r²SCAN", "starting_structure": "a calculated one from the Alexandria database"}, "values": {"filled_shells": {"Y 4d": {"electrons_per_atom": 1.8, "centre_eV": null, "lower_mark_eV": null, "upper_mark_eV": -0.8}, "Cu 3d": {"electrons_per_atom": 9.6, "centre_eV": -2.35, "lower_mark_eV": -4.1, "upper_mark_eV": -0.8}, "S 3p": {"electrons_per_atom": 4.8, "centre_eV": -3.27, "lower_mark_eV": -5.3, "upper_mark_eV": -0.6}}, "states_at_the_fermi_level_per_eV_per_atom": 0.53, "mean_states_per_eV_per_atom_in_ranges_from_the_fermi_level": {"−1.5 to 0 eV": 0.94, "−0.3 to 0 eV": 0.87, "0 to 0.3 eV": 0.46, "0 to 1.5 eV": 0.11}, "shares_at_the_fermi_level_percent": {"S 3p": 54, "Cu 3d": 38, "Y 4d": 4, "the rest": 4}, "states_at_the_fermi_level_per_eV_per_atom_of_its_element": {"Y 4d": 0.13, "Cu 3d": 0.6, "S 3p": 0.57}}, "ground_state": {"method": "r²SCAN", "program": "our DFT code", "energy_above_hull_meV_per_atom": 100, "magnetic_order": "none"}, "notes_on_the_results": {"notes": ["Part of Y 4d lies far down, among the s bands, which pull its lower mark down to −12.1 eV, and can pull its centre too, which comes out at −3.93 eV, so neither is given as a value.", "Within 1.5 eV of the Fermi level the density of states, per eV and atom and averaged over about 0.1 eV, is highest (1.72) at −1.45 eV. It stays above half of that from −2.48 to −1.18 eV, which reaches beyond those 1.5 eV. Within 1.5 eV of the Fermi level it is lowest (0.000) at +1.20 eV."]}, "run_times": {"this_property": ["Our DFT code, r²SCAN single point with density of states (12 atoms, 567 k-points, 3,468-point k-mesh for the density of states): 1.7 min on 16 vCPUs (Intel Xeon)."]}}